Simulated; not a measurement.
{"formula": "Mn2PtS6", "space_group": "C2/m", "property": "dielectric response", "method": {"name": "r²SCAN+rVV10 finite displacements for the vibrations and the Born charges, by forces and Berry phases, and HSE06 perturbation theory for the electronic permittivity, at 0 K, in its magnetic order", "program": "dft", "known_error": "In our tests of this method on magnetic insulators in which HSE06 gave a value, most of them with a U, the electronic permittivity was typically 5% from the measured one (12 crystals, whose mean errors reached 10%), and the static one typically 7% (15, many measured at room temperature, whose mean errors reached 21%), but no tested crystal was made of layers or chains."}, "notes": ["Perturbation theory here doesn't take r²SCAN with spin, so the electronic permittivity is HSE06's, on the same structure.", "The indices and the reflectance, at normal incidence, hold well below the gap and above the vibrations, and the polarisability is by Clausius and Mossotti's relation. A single permittivity is a mean over directions, and the single index and the reflectance follow from the mean electronic permittivity. The principal indices are listed lowest first, and the birefringence is their spread.", "Tensors have x along a and y in the plane of a and b, and a Born tensor is that of the atom at its site's listed position, with a row for each direction of the field. An element's sites are numbered in the structure's order.", "The listed frequencies are harmonic, at Γ and transverse, with each degenerate set given once. Stability away from Γ wasn't calculated.", "The values leave out spin–orbit coupling.", "The remaining notes are on the crystal's structure and ground state.", "Without a U, the gap in r²SCAN+rVV10 of a compound with moments on an open d shell can be several times too narrow.", "r²SCAN+rVV10 can choose the wrong magnetic order, or give one to a crystal that really has none."], "caution": "Some of these results are doubtful; see the notes after them.", "values": {"static_permittivity": 16.5, "electronic_permittivity": 12.5, "ionic_permittivity": 4.02, "refractive_index": 3.53, "principal_refractive_indices": [2.396, 3.936, 4.023], "birefringence": 1.627, "reflectance_below_the_gap": 0.312, "electronic_polarisability_Å3_per_formula_unit": 32.5, "static_permittivity_tensor": [[12.2, 0, 7.4], [0, 22.9, 0], [7.4, 0, 14.4]], "electronic_permittivity_tensor": [[9.95, 0, 4.83], [0, 16.2, 0], [4.83, 0, 11.3]], "born_charges_e": [{"site": "Mn", "mean": 3.44, "tensor": [[2.25, 0, 2.1], [0, 5.13, 0], [2.04, 0, 2.95]]}, {"site": "Pt", "mean": 1.47, "tensor": [[0.57, 0, 1.19], [0, 2.21, 0], [0.93, 0, 1.63]]}, {"site": "S1", "mean": -1.39, "tensor": [[-0.83, 0, -0.75], [0, -2.24, 0], [-0.91, 0, -1.09]]}, {"site": "S2", "mean": -1.73, "tensor": [[-1.19, 0, -0.97], [0, -2.56, 0], [-0.97, 0, -1.43]]}, {"site": "S3", "mean": -1.06, "tensor": [[-0.52, 0, -0.98], [0, -1.42, 0], [-0.63, 0, -1.25]]}], "infrared_active_frequencies_cm-1": [91, 105, 153, 253, 283, 287, 293, 306, 315, 319, 338, 376], "permittivity_that_each_adds": [0.02, 0.11, 0.22, 0.0, 1.95, 0.76, 0.13, 0.08, 0.14, 0.17, 0.42, 0.01], "other_optical_frequencies_cm-1": [104, 123, 183, 258, 264, 272, 303, 306, 315, 327, 348, 356], "highest_polar_longitudinal_frequency_cm-1": 377}, "structure": {"cell": {"a": 15.04, "b": 3.42, "c": 6.907, "beta": 104.62}, "sites": [["Mn", "4i", 0.3313, 0, 0.6645], ["Pt", "2a", 0, 0, 0], ["S", "4i", 0.1639, 0, 0.0993], ["S", "4i", 0.1709, 0, 0.5698], ["S", "4i", 0.4925, 0, 0.7578]], "relaxed_in": "r²SCAN+rVV10", "starting_structure": "a calculated one from the Alexandria database"}, "ground_state": {"method": "r²SCAN+rVV10", "program": "dft", "energy_above_hull_meV_per_atom": 20, "magnetic_order": "antiferromagnetic"}, "notes_on_the_results": {"notes": ["Light that passes straight through the layers has indices of 3.936 and 4.023, which differ by 0.087.", "For a field straight across the layers the static permittivity is 5.79. Of the 4.02 that the ions add to the mean permittivity, 1.95 comes from the vibration at 283 cm⁻¹ (kinetic energy 51% S and 49% Mn), 0.76 from that at 287 cm⁻¹ (83% S and 12% Mn) and 0.42 from that at 338 cm⁻¹ (63% S and 33% Mn). The lowest vibration that adds 0.1 or more is at 105 cm⁻¹ (38% Pt, 33% S and 28% Mn), and adds 0.11. The polar vibrations' mean frequency, weighted by what each adds and taken over inverse squares, is 254 cm⁻¹.", "The lowest optical vibration's kinetic energy is 38% Pt, 37% S and 25% Mn, and the highest one's 49% S and 49% Mn.", "Where the gap without exact exchange is narrow or closed, as it is here, HSE06's electronic permittivity can be far off.", "The structure's symmetry forbids piezoelectricity.", "For comparison, the crystal was relaxed again and calculated wholly in PBEsol, with a U of 3.9 eV on Mn, without dispersion forces. Its volume there is 2.9% larger. Its gap on the k-mesh is then 0.27 eV. That gives a mean electronic permittivity of 17.33 and a static one of 19.3, with the lowest vibration at 79 cm⁻¹. That relaxation, and any run in PBEsol with phonons or Berry phases, count in this record's times, but not in its values."]}, "run_times": {"this_property": ["r²SCAN+rVV10 finite-difference Γ-point phonons with their ground state (18 atoms, 80 k-points, spin-polarised): 11 min on 16 vCPUs (Intel Xeon).", "r²SCAN+rVV10 single point with Berry-phase polarisation, 19 runs (18 atoms, 363 k-points, spin-polarised): 28 s to 3.8 min each on 16 vCPUs, summing to 39 min.", "HSE06 single point (18 atoms, 40 k-points, spin-polarised): 2.2 min on 16 vCPUs (Intel Xeon).", "HSE06 DFPT permittivity and Born charges with their ground state (18 atoms, 40 k-points, further k-points of its own for the field's response, spin-polarised): 16 min on 32 vCPUs (AMD EPYC).", "PBEsol+U single point, 12 runs (18 atoms, spin-polarised): from 10 s (24 k-points, light settings) to 27 s (40 k-points) on 4 vCPUs (AMD EPYC), summing to 3.9 min.", "PBEsol+U single point (18 atoms, 192 k-points, spin-polarised): 25 s on 16 vCPUs (AMD EPYC).", "PBEsol+U search for the lowest filling of the orbitals, 2 runs (18 atoms, 10 k-points, spin-polarised, light settings): 7 to 8 s each on 4 vCPUs (AMD EPYC).", "PBEsol+U relaxation, 2 runs (18 atoms, spin-polarised): 20 s (144 k-points, 2 steps) and 31 s (60 k-points, 8 steps) on 16 vCPUs (AMD EPYC).", "PBEsol+U single point with band energies, 3 runs (18 atoms, 144 k-points, spin-polarised): from 18 s (bands at 15 k-points) to 38 s (bands at 147 k-points) on 16 vCPUs (AMD EPYC), summing to 81 s.", "PBEsol+U DFPT Γ-point phonons, permittivity and Born charges with their ground state (18 atoms, 144 k-points, 300-point k-mesh for the density and further k-points of its own for the field's response, spin-polarised): 9.5 min on 32 vCPUs (Intel Xeon).", "Together these used 29 vCPU-hours."]}}